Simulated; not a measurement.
{"formula": "BaAg2SiTeSe3", "space_group": "Cm", "property": "band gap", "method": {"name": "HSE06, without phonons or spin–orbit coupling, but for the values that name the coupling", "program": "dft", "known_error": "In our tests on 80 compounds of Cu or Ag, HSE06 missed the measured gap by 0.35 eV on average, and was usually too narrow."}, "notes": ["The change that spin–orbit coupling makes to the gap is from HSE06 made self-consistent with it.", "Coordinates of k are in the reciprocal axes of the conventional cell."], "values": {"band_gap_eV": 1.18, "gap_type": "indirect", "valence_top_at": "zone-boundary point k = (1, 0, −0.5)", "conduction_bottom_at": "Γ", "least_direct_gap_eV": 1.54, "least_direct_gap_at": "zone-boundary point k = (1, 0, −0.5)", "band_gap_with_spin_orbit_eV": 1.18, "least_direct_gap_with_spin_orbit_eV": 1.53}, "structure": {"cell": {"a": 8.389, "b": 9.984, "c": 6.594, "beta": 128.26}, "sites": [["Ag", "4b", 0, 0.2438, 0], ["Ba", "2a", 0.4868, 0, 0.4594], ["Si", "2a", 0.022, 0, 0.5097], ["Te", "2a", 0.6654, 0, 0.0955], ["Se", "2a", 0.0291, 0, 0.8608], ["Se", "4b", 0.1684, 0.1894, 0.503]], "relaxed_in": "r²SCAN+rVV10", "starting_structure": "a calculated one from the Open Quantum Materials Database"}, "ground_state": {"method": "r²SCAN+rVV10", "program": "dft", "energy_above_hull_meV_per_atom": 46, "band_gap_eV": 0.69, "band_gap_with_spin_orbit_eV": 0.69, "magnetic_order": "none"}, "run_times": {"this_property": ["HSE06 single point, 3 runs (8 atoms): from 9 s (16 k-points) to 20 s (4×4×4 k-mesh) on 16 vCPUs (AMD EPYC), summing to 45 s.", "HSE06+SOC single point (8 atoms, 16 k-points): 48 s on 16 vCPUs (AMD EPYC).", "Together these used 25 vCPU-minutes."]}}